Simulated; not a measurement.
{"formula": "SmPt4In", "space_group": "F-43m", "property": "surface energy and work function", "of": {"face": "(1 0 0)", "termination": "half a plane of Sm, with 2 Pt at 0.95 Å beneath it as cut"}, "method": {"name": "r²SCAN on a slab", "program": "our DFT code", "known_error": "In our r²SCAN tests, work functions were 0.2 eV too low on average and up to 0.7 (37 faces of 16 crystals), and five elements' mean surface energies within 21% of measurement; compounds' are untested."}, "notes": ["The surface stress is rough: in our test on one face of a metal, it went from 0.8 to 1.9 N/m with the mesh and the thickness.", "The cut leaves half of one plane on each side, and a face that ends in a whole plane can have very different values.", "The cut breaks 20.6 Sm–Pt (3.16 Å), 13.8 Pt–In (3.16 Å), 13.8 Pt–Pt (2.68 Å) and 6.9 Sm–In (3.30 Å) bonds per nm², for the two new faces together.", "The slab is bare and stoichiometric. A learned potential (PET-OMat) chose its cut and starting positions, from which r²SCAN relaxed it, with its middle held. A reconstruction may have been missed, and no other thickness was tried.", "The values leave out spin–orbit coupling.", "The remaining notes are on the crystal's structure and ground state.", "Sm is calculated as trivalent, with its 4f electrons held in the core, so their moment and levels are left out. Its PAW file is pslibrary's, regenerated with an added f projector that was set by agreement with VASP.", "The ground state's values with spin–orbit coupling are our DFT code's without it, plus the changes that VASP finds in r²SCAN, since our DFT code can't add it with our PAW files that hold 4f electrons in the core."], "structure": {"cell": {"a": 7.623}, "sites": [["Sm", "4a", 0, 0, 0], ["Pt", "16e", 0.6245, 0.6245, 0.6245], ["In", "4c", 0.25, 0.25, 0.25]], "relaxed_in": "r²SCAN", "starting_structure": "a calculated one from the Materials Project", "slab": {"atoms": 48, "thickness_A": 15.2, "surface_cell": {"a": 7.62, "b": 7.62, "gamma": 90.0}}}, "values": {"surface_energy_J_per_m2": 1.37, "work_function_eV": 3.57, "tensile_surface_stress_averaged_over_directions_N_per_m": 2.3, "outer_atoms_move_out_from_slab_middle_A": {"Sm": -0.4}}, "ground_state": {"method": "r²SCAN", "program": "our DFT code", "energy_above_hull_meV_per_atom": 0, "magnetic_order_without_4f_moments": "none"}, "run_times": {"this_property": ["The learned potential PET-OMat, first guess at the structure, which DFT may not use (6 atoms): 7 s on 4 vCPUs (Intel Xeon).", "The learned potential PET-OMat, screening and relaxations of candidate slabs, 3 runs (at most 112 atoms): from 61 s (1 face) to 3.6 min (7 faces) on 16 vCPUs (AMD EPYC), summing to 6.3 min.", "Our DFT code, r²SCAN relaxation in a fixed cell, 6 runs (cell with vacuum): from 31 s (24 atoms, 49 k-points, 6 steps) to 3.4 min (60 atoms, 21 k-points, 6 steps) on 16 vCPUs (AMD EPYC), summing to 9.4 min.", "Our DFT code, r²SCAN single point, 9 runs: from 29 s (24 atoms, 121 k-points, cell with vacuum) to 3.5 min (60 atoms, 44 k-points, cell with vacuum) on 16 vCPUs (AMD EPYC), summing to 14 min.", "Our DFT code, r²SCAN single point, 2 runs (6 atoms): 77 s (1,815 k-points) and 2.6 min (2,200 k-points) on 4 vCPUs (AMD EPYC).", "Together these used 8.2 vCPU-hours.", "These runs were for 6 cuts of its faces together."]}}